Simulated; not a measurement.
{"material": "amorphous Ge₃₄As₃₂Te₃₄", "nominal_atomic_percent": {"As": 32.0, "Ge": 34.0, "Te": 34.0}, "how_its_cells_were_made": "A learned potential (a NEP) cooled 6 melts of about 100 atoms (starting temperature 1200 K) at 0.7 K/ps, under 0.3 GPa, and another, PET-MAD, annealed them. VASP, in r²SCAN+rVV10 without spin, then relaxed each glass's atoms and volume at 0 K. The melts were cooled under a load, which was chosen to bring six trial glasses near their measured densities. So fast a quench leaves more disorder than a real glass has, and the composition may really crystallise or unmix.", "cell": "Number 3 of 6. One cell's values scatter about the glass's.", "atoms_in_the_cell": {"As": 32, "Ge": 34, "Te": 34}, "structure": {"method": "A learned potential's quench, last relaxed in r²SCAN+rVV10 by our DFT code.", "cubic_cell_side_angstrom": 14.257, "positions_angstrom": {"As": [[10.33, 12.2, 11.96], [3.44, 11.98, 1.71], [1.73, 0.45, 9.85], [5.63, 13.37, 7.77], [3.64, 1.77, 9.01], [1.53, 6.0, 2.78], [5.96, 9.59, 9.5], [7.61, 1.86, 1.91], [2.62, 8.14, 3.42], [0.45, 11.39, 7.76], [1.48, 12.79, 3.87], [1.23, 8.82, 5.38], [13.45, 7.37, 5.24], [14.17, 5.96, 11.6], [12.2, 8.1, 3.23], [10.65, 6.15, 3.01], [14.12, 12.59, 11.8], [12.8, 6.86, 14.01], [0.09, 10.65, 4.09], [3.86, 0.14, 1.77], [14.09, 7.55, 1.77], [8.41, 12.02, 1.35], [8.86, 7.25, 8.91], [8.8, 10.24, 12.17], [3.71, 12.92, 12.14], [2.19, 9.14, 12.96], [7.01, 12.72, 13.7], [1.17, 9.66, 2.02], [11.26, 0.19, 1.29], [0.61, 4.21, 9.78], [12.11, 13.13, 3.2], [7.46, 12.53, 6.34]], "Ge": [[0.88, 4.69, 13.52], [6.97, 13.8, 9.81], [13.93, 0.19, 4.2], [10.53, 7.07, 7.08], [13.81, 1.84, 9.58], [9.32, 2.85, 8.15], [11.73, 4.96, 7.43], [7.72, 9.19, 7.82], [9.06, 14.19, 2.61], [2.57, 0.03, 13.92], [1.81, 2.23, 6.04], [9.39, 7.22, 4.85], [9.97, 9.06, 10.27], [3.07, 4.16, 9.37], [2.3, 10.76, 9.24], [5.58, 1.54, 10.63], [12.42, 10.9, 12.36], [13.58, 1.45, 14.07], [1.98, 7.32, 11.26], [7.9, 4.49, 13.2], [7.06, 4.41, 3.55], [4.99, 11.29, 3.51], [4.82, 11.59, 13.92], [4.13, 3.27, 5.66], [6.04, 0.44, 0.6], [7.4, 4.38, 7.57], [4.57, 11.2, 8.26], [9.24, 7.15, 1.14], [7.5, 11.33, 10.34], [1.08, 13.72, 7.67], [8.46, 9.54, 1.97], [10.54, 12.38, 0.17], [7.06, 10.02, 5.55], [1.94, 11.24, 11.63]], "Te": [[4.03, 5.64, 11.36], [12.05, 10.29, 0.64], [9.54, 11.09, 8.5], [9.37, 0.48, 9.4], [10.72, 3.21, 5.8], [4.42, 4.14, 3.23], [9.35, 2.5, 0.12], [12.5, 8.81, 10.84], [2.95, 13.89, 5.81], [6.34, 13.44, 4.12], [0.82, 2.39, 3.51], [2.82, 5.95, 0.47], [4.8, 9.18, 12.93], [6.9, 5.91, 1.09], [10.24, 13.81, 4.94], [6.81, 3.79, 10.17], [6.89, 6.67, 5.15], [12.25, 1.24, 11.78], [12.92, 12.4, 9.37], [5.89, 9.15, 2.37], [5.39, 2.33, 13.15], [13.19, 0.69, 6.71], [2.03, 8.21, 8.83], [9.84, 6.52, 12.95], [12.29, 8.96, 6.99], [0.06, 5.17, 7.38], [0.37, 13.15, 0.44], [1.63, 2.21, 12.72], [4.15, 10.08, 5.87], [13.0, 4.43, 0.74], [3.92, 5.44, 7.2], [9.65, 9.88, 4.37], [11.02, 4.16, 9.79], [6.56, 2.28, 6.14]]}}, "density": {"method": "The volume that VASP's r²SCAN+rVV10 gave after the learned potential's quench.", "known_error": "It was about 4% under the measured density in 32 chalcogenide glasses and films.", "g_per_cm3": 5.27}, "thermal_conductivity": {"method": "Calculated by the harmonic theory of Allen and Feldman, in r²SCAN+rVV10 without spin, by our plane-wave PAW DFT code. That relaxed the cell's atoms again at its volume, to 0.003 eV/Å, and found its force constants by perturbation theory, at 300 eV and Γ. They were interpolated to 4×4×4 wavevectors. The long-ranged forces of the Born charges are left out in this cell, where the filled and empty levels at that k-point, which may be a defect's, lie within 0.5 eV, and the levels there are smeared by 0.05 eV. A mode's diffusivity sums its couplings to the others by the heat flux, and we gave that sum's delta function a Gaussian's standard deviation of 0.39 meV, which is four spacings of the lower half of the modes. The modes have Bose–Einstein statistics, and the structure is frozen at every temperature. Anharmonicity, the long free paths of sound waves, any electrons' heat and a film's interfaces are left out.", "known_error": "It usually reads low, and it failed its check on changes. For about 35 chalcogenide glasses and films at room temperature, it gave a median of about 0.75 of the measured value, and 0.6 to 1.15 for eight in ten. Most bulk selenides read about 0.7, as did Ge₂Sb₂Te₅, the best-measured film, while one laboratory's films and two Te-rich glasses mostly read high. It followed the changes among bulk Ge–Ga–Se glasses, but among like tellurides it did worse than assuming none. Other temperatures are unchecked, and many such glasses soften or crystallise below 600 K.", "at_300_k_w_per_m_k": 0.165, "along_x_y_and_z_at_300_k_w_per_m_k": [0.173, 0.156, 0.165], "by_temperature_w_per_m_k": {"100 K": 0.15, "150 K": 0.158, "200 K": 0.162, "250 K": 0.164, "300 K": 0.165, "400 K": 0.166, "500 K": 0.166, "600 K": 0.167}}, "run_times": ["r²SCAN+rVV10 relaxation, perturbation theory and Allen–Feldman sums in our DFT code (100 atoms): 882 s on 16 vCPUs (AMD EPYC)."]}